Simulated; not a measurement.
{"formula": "Al3O3N", "space_group": "Pnma", "property": "lattice thermal conductivity", "of": {"temperature_K": 300}, "method": {"name": "the phonons' Boltzmann equation with three-phonon, four-phonon and isotope scattering, and wave-like tunnelling between branches, on forces from r²SCAN", "program": "The DFT code, phono3py 4.13 and FourPhonon 1.3, with our own scripts for the force constants", "known_error": "In our test of r²SCAN near 300 K on 44 crystals that are bonded in three dimensions, it lay typically 13% above single crystals' measured values and 50% above polycrystals', and one in ten was off by a factor of 2."}, "notes": ["The crystal is taken as perfectly ordered, and any mixing of its elements on one kind of site, as in a solid solution, would usually lower the conductivity, and greatly if their masses differ widely.", "The conductivity is a mean over directions, for the perfect lattice as it is at 0 K, whether or not that survives to this temperature.", "The force constants were fitted to the forces in 50 randomly displaced supercells, with Born charges found by perturbation theory with r²SCAN.", "The strongest bonds set the cubic forces' share, which says little of a loosely held atom.", "The carriers' medians are weighted by the heat that each mode carries, and that of the free path needn't be the product of the other two. These medians follow whichever modes still carry the heat, so more scattering can raise them.", "Branches are counted from the lowest at each wavevector.", "The phonons' mesh has 245 wavevectors, and a listed mode's share of the heat is that of all its equivalent wavevectors together. The modes nearest Γ also stand for the longer waves that the mesh misses, so their shares, and those of the lowest frequencies, depend on the mesh.", "Tunnelling between branches is in the conductivity, and is left out of the shares of the heat and of the medians.", "The grains' walls are taken to scatter every phonon. The values by axis within one grain have the bulk crystal's tunnelling.", "An element's sites are numbered in the order in which the structure lists them.", "Wavevectors q are in the reciprocal axes of the conventional cell.", "The remaining notes are on the crystal's structure and ground state.", "The gap in r²SCAN is typically 20 to 30% too narrow, by our tests."], "structure": {"cell": {"a": 5.66, "b": 5.613, "c": 7.995}, "sites": [["Al", "4a", 0, 0, 0], ["Al", "4c", 0.007, 0.25, 0.3822], ["Al", "4c", 0.2499, 0.25, 0.7429], ["O", "4c", 0.2405, 0.25, 0.9876], ["O", "8d", 0.0017, 0.0134, 0.7539], ["N", "4c", 0.2729, 0.25, 0.5083]], "relaxed_in": "r²SCAN", "starting_structure": "a calculated one from the Alexandria database"}, "values": {"conductivity_W_per_m_K": 41, "conductivity_by_axis_W_per_m_K": {"a": 43, "b": 39, "c": 41}, "isotopically_pure_conductivity_W_per_m_K": 41, "conductivity_in_100_nm_grains_W_per_m_K": 19, "conductivity_by_axis_within_one_100_nm_grain_W_per_m_K": {"a": 20, "b": 19, "c": 18}, "frequency_below_which_heat_is_carried_in_100_nm_grains_cm-1": {"50%": 185, "90%": 401}, "percent_of_heat_by_the_lowest_three_branches_in_100_nm_grains": 56, "lattice_thermal_diffusivity_mm2_per_s": 14, "isochoric_heat_capacity_MJ_per_m3_K": 2.89, "heat_carriers": {"median_free_path_nm": 120, "median_speed_km_per_s": 6.6, "median_lifetime_ps": 18, "percent_of_heat_capacity_that_carries_half_the_heat": 0.78}, "frequency_below_which_heat_is_carried_cm-1": {"50%": 134, "90%": 310}, "percent_of_heat_by_frequency_cm-1": {"0 to 100": 32, "100 to 150": 27, "150 to 200": 17, "200 to 250": 10, "250 to 300": 4, "300 to 350": 3, "350 to 400": 3, "over 400": 5}, "percent_of_heat_by_branch": {"1": 19, "2": 36, "3": 20, "4": 7, "5": 2, "6": 0, "7 to 84": 14}, "modes_that_carry_the_most_heat": [{"branch": 2, "at": "q = (1/7, 1/7, 1/5)", "equivalent_wavevectors": 8, "frequency_cm-1": 106, "speed_km_per_s": 7.1, "lifetime_ps": 44, "percent_of_heat": 4.0}, {"branch": 2, "at": "q = (0, 0, 1/5)", "equivalent_wavevectors": 2, "frequency_cm-1": 61, "speed_km_per_s": 7.2, "lifetime_ps": 130, "percent_of_heat": 3.9}, {"branch": 2, "at": "q = (1/7, 0, 0)", "equivalent_wavevectors": 2, "frequency_cm-1": 62, "speed_km_per_s": 7.3, "lifetime_ps": 120, "percent_of_heat": 3.8}, {"branch": 2, "at": "q = (0, 1/7, 0)", "equivalent_wavevectors": 2, "frequency_cm-1": 60, "speed_km_per_s": 7.1, "lifetime_ps": 98, "percent_of_heat": 3.0}, {"branch": 1, "at": "q = (0, 0, 1/5)", "equivalent_wavevectors": 2, "frequency_cm-1": 61, "speed_km_per_s": 7.1, "lifetime_ps": 97, "percent_of_heat": 3.0}, {"branch": 1, "at": "q = (1/7, 1/7, 0)", "equivalent_wavevectors": 4, "frequency_cm-1": 85, "speed_km_per_s": 6.9, "lifetime_ps": 56, "percent_of_heat": 2.8}, {"branch": 2, "at": "q = (1/7, 1/7, 0)", "equivalent_wavevectors": 4, "frequency_cm-1": 86, "speed_km_per_s": 7.0, "lifetime_ps": 55, "percent_of_heat": 2.8}, {"branch": 3, "at": "q = (1/7, 0, 1/5)", "equivalent_wavevectors": 4, "frequency_cm-1": 135, "speed_km_per_s": 11, "lifetime_ps": 20, "percent_of_heat": 2.5}], "heat_capacity_weighted_anharmonic_linewidth_percent_of_frequency": 0.65, "cubic_forces_at_classical_thermal_displacements_percent_of_harmonic": 11, "four_phonon_percent_of_heat_carrying_phonons_scattering": 2, "tunnelling_percent_of_conductivity": 2}, "ground_state": {"method": "r²SCAN", "program": "dft", "energy_above_hull_meV_per_atom": 54, "magnetic_order": "none"}, "notes_on_the_results": {"notes": ["The conductivity would be 3% higher without four-phonon scattering, and unchanged in the relaxation-time approximation.", "Our own correction for the longest sound waves, which phono3py's mesh samples poorly, gives 16% of the conductivity.", "Tunnelling isn't calculated again for the mean values without four-phonon scattering, with one isotope of each element and in grains, but is held at 0.81 W/(m K).", "By the fitted force constants, the lowest optical mode at Γ is 227 cm⁻¹, moving the atoms mostly along b, with 74% of its kinetic energy on Al (70% on Al1) and 16% on O (11% on O1); and the lowest mode of the waves that double the cell, at q = (0, 0, 1/2), is 145 cm⁻¹, moving the atoms mostly along b, with 59% of its kinetic energy on Al (22% on Al1 and 19% on Al2), 31% on O (21% on O2 and 10% on O1) and 10% on N.", "A separate calculation of its harmonic spectrum, by frozen waves, found no imaginary mode at its own wavevectors."]}, "run_times": {"this_property": ["Drawing of randomly displaced supercells: 2 s on 4 vCPUs (AMD EPYC).", "r²SCAN single point, 54 runs: from 6 s (84 atoms, 2×2×2 k-mesh) to 33 s (140 atoms, 2×2×2 k-mesh) on 16 vCPUs (AMD EPYC), summing to 12 min.", "r²SCAN DFPT permittivity and Born charges with their ground state (28 atoms, 36 k-points, further k-points of its own for the field's response): 13 s on 16 vCPUs (AMD EPYC).", "phono3py and FourPhonon, phonon Boltzmann transport with three-phonon scattering and randomly sampled four-phonon processes, after a fit of force constants to given forces (28 atoms, 245 three-phonon q-points): 7.5 min on 16 vCPUs (AMD EPYC).", "Together these used 5.4 vCPU-hours."]}}